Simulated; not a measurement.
{"formula": "KNaAgCl3", "space_group": "P2_1/m", "property": "effective masses", "method": {"name": "r²SCAN+rVV10 without spin–orbit coupling or phonons, as the bare bands' conductivity masses, averaged over each edge's carriers at 300 K", "program": "The DFT code and BoltzTraP2 26.3.1", "known_error": "We have no test on bands as narrow as its holes', whose masses depend strongly on the functional, and whose real carriers often hop as small polarons, while in our tests the electrons' masses of 12 semiconductors were 8% off HSE06's."}, "notes": ["A carrier's mass is the harmonic mean over directions.", "The distance to the next band is the least at one k-point, among the states within 0.1 eV of the edge.", "Values are capped at 50 mₑ. A heavier mass is only rough, and the interpolation's noise can make it far too light.", "The remaining notes are on the crystal's structure and ground state.", "r²SCAN+rVV10 puts Cu's and Ag's filled d levels too high, so such a compound's gap is typically 1 to 2 eV too narrow, and can close."], "structure": {"cell": {"a": 8.138, "b": 4.122, "c": 9.393, "beta": 107.42}, "sites": [["K", "2e", 0.2198, 0.25, 0.2322], ["Na", "2e", 0.6667, 0.25, 0.1301], ["Ag", "2e", 0.1102, 0.25, 0.5966], ["Cl", "2e", 0.0915, 0.25, 0.8618], ["Cl", "2e", 0.5352, 0.25, 0.8312], ["Cl", "2e", 0.7513, 0.25, 0.4869]], "relaxed_in": "r²SCAN+rVV10", "starting_structure": "a calculated one from the Alexandria database"}, "values": {"electron_mass_mₑ": 0.64, "electron_masses_by_direction_mₑ": {"along b": 0.49, "at 14° from a": 0.71, "at 14° from the normal to the ab plane": 0.81}, "electron_density_of_states_mass_mₑ": 0.63, "effective_density_of_conduction_states_at_300_K_per_cm3": 1.3e+19, "conduction_bottom_at": "Γ", "distance_to_the_next_conduction_band_eV": 2.28, "hole_mass_mₑ": 3.7, "hole_masses_by_direction_mₑ": {"along b": 1.3, "at 2° from a": 48, "at 2° from the normal to the ab plane": "over 50"}, "hole_density_of_states_mass_mₑ": 6.0, "effective_density_of_valence_states_at_300_K_per_cm3": 3.7e+20, "valence_top_at": "Γ", "distance_to_the_next_valence_band_eV": 0.08}, "ground_state": {"method": "r²SCAN+rVV10", "program": "dft", "energy_above_hull_meV_per_atom": 47, "magnetic_order": "none"}, "notes_on_the_results": {"notes": ["Holes, whose edge lies at Γ: 1.28 mₑ along b, 48.0 at 2° from a and 210 at 2° from the normal to the ab plane, with a harmonic mean of 3.73. Their density-of-states mass, with all bands and valleys, is 5.98 mₑ. At the edge's own wavevector, the next band lies 0.17 eV lower. Among the states within 0.1 eV of the edge, that vertical distance falls to about 0.08 eV."]}, "run_times": {"this_property": ["r²SCAN+rVV10 single point with band energies, 5 runs (12 atoms, 36 k-points): from 12 s (bands at 55 k-points) to 39 s (bands at 320 k-points) on 16 vCPUs (Intel Xeon), summing to 96 s.", "BoltzTraP2, band interpolation and Boltzmann transport (12 atoms, 6 bands, 439 irreducible k-points): 7 s on 4 vCPUs (AMD EPYC).", "Together these used 26 vCPU-minutes."]}}